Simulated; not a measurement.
{"formula": "Hf6NiGa2", "space_group": "P-62m", "property": "vacancy", "of": {"defect": "Ga vacancy", "ends_as": "Ni on Ga's site, 4.8 Å from a vacancy of Ni", "charge": 0}, "method": {"name": "r²SCAN supercell, relaxed in a fixed cell", "program": "dft", "known_error": "In 25 pure metals the vacancy's energy was 0.3 eV from the measured one on average and up to 1.1 eV off; no alloy or metallic compound was checked, and of magnetic compounds only two oxides, whose O vacancies were 0.3 and 0.9 eV too high."}, "notes": ["It is in a supercell of 54 atoms that repeats every 10.2 Å.", "In the compound the chemical potential of Ga is at most its element's, and wherever it is lower, the vacancy costs less by as much.", "The values leave out spin–orbit coupling."], "structure": {"cell": {"a": 7.72, "c": 3.343}, "sites": [["Hf", "3f", 0.4018, 0, 0], ["Hf", "3g", 0.7475, 0, 0.5], ["Ni", "1a", 0, 0, 0], ["Ga", "2d", "1/3", "2/3", 0.5]], "relaxed_in": "r²SCAN", "starting_structure": "a calculated one from the Open Quantum Materials Database"}, "values": {"formation_energy_with_its_atom_put_in_its_element_eV": 3.03, "the_same_with_no_atom_moved_eV": 3.59, "element_as": "α-Ga (space group Cmce)", "change_of_net_moment_muB": 0.0}, "ground_state": {"method": "r²SCAN", "program": "dft", "energy_above_hull_meV_per_atom": 0, "magnetic_order": "none"}, "notes_on_the_results": {"notes": ["Relaxing moves the nearest atoms: 9 Hf by between 0.32 Å inwards and 0.08 Å outwards; 2 Ga by between 0.16 Å inwards and 0.24 Å outwards. One Ni atom moves into the empty site and leaves its own, so the defect is an antisite, 4.8 Å from a vacancy of Ni. The distances that shorten by 0.4 Å or more, to under 3.6 Å, are 1 Hf–Ni from 4.56 to 2.68 Å, 1 Hf–Ni from 5.70 to 2.70 Å, 1 Hf–Ni from 7.51 to 2.70 Å, 1 Hf–Ni from 4.62 to 2.90 Å, 1 Hf–Ni from 6.73 to 2.90 Å, 1 Hf–Ni from 6.01 to 3.00 Å and 4 more, which may include new bonds.", "The vacancy is set against the supercell relaxed without it, which lies 0.02 eV under the undistorted crystal. A learned potential (PET-OMat) gave DFT its first guess, and found no other low minimum by pushing the atoms around this vacancy. The potential also relaxed nearby atoms of other elements into the empty site. Only its lowest result was a further starting structure for DFT, with one Ni moved in from 4.8 Å away. That led to the lowest form. Its lead over the other forms may include the crystal's own gain. A form with the site still empty could persist behind a barrier, which wasn't calculated. Such a search can miss a still lower form. Also relaxed: the same site from its first guess, 0.45 eV higher (its largest move is Ga's 0.09 Å)."]}, "run_times": {"this_property": ["The learned potential PET-OMat, relaxations of a supercell with a vacancy (53 atoms, 1 defect position): 34 s on 16 vCPUs (AMD EPYC).", "r²SCAN relaxation in a fixed cell (53 atoms, 3×3×3 k-mesh, 5 steps): 84 s on 16 vCPUs (AMD EPYC).", "r²SCAN single point, 5 runs: from 52 s (53 atoms, 3×3×3 k-mesh) to 3.8 min (53 atoms, 175 k-points) on 16 vCPUs (AMD EPYC), summing to 11 min.", "r²SCAN single point (9 atoms, 162 k-points): 21 s on 4 vCPUs (AMD EPYC).", "r²SCAN relaxation in a fixed cell, 2 runs (3×3×3 k-mesh): 6.0 min (53 atoms, 9 steps) and 12 min (54 atoms, 6 steps) on 16 vCPUs (Intel Xeon).", "r²SCAN single point, 4 runs: from 4.6 min (53 atoms, 3×3×3 k-mesh, spin-polarised) to 90 min (53 atoms, 175 k-points) on 16 vCPUs (Intel Xeon), summing to 2.0 h.", "Together these used 40 vCPU-hours.", "Its runs, timed or not, include those on the perfect crystal, but not any shared ones behind its element's energy.", "Besides those, the learned potential PET-OMat, relaxations with an atom of another element moved into the empty site: 5 min on 16 vCPUs (AMD EPYC), for 64 vacancies at once."]}}